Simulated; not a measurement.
{"material": "amorphous SiO₂/largely crystalline HfO₂ with an oxide layer of 50% Ge and 50% Lu", "family": "dipole layers between amorphous silica and largely crystalline hafnia", "design": {"dopant": "Ge", "codopant": "Lu", "share": 50}, "added_cations_1e14_per_cm2": {"Ge": 3.63, "Lu": 3.63}, "method": "Learned potentials made this structure. NEP89 quenched the two films, and PET-MAD relaxed them, and then, with every mass set to 25 u, melted the middle of the stack at 5000 K, held it at 3200 K for 4.5 ps, cooled it to 1400 K in 9 ps and then to 100 K, and relaxed it. r²SCAN at 500 eV (PAW, Γ point, dipole correction) then relaxed it for up to 12 steps, towards 0.12 eV/Å. Atoms tagged 0 stayed where the potentials put them, and those tagged 2 moved as one body. The undoped stacks' and crystalline oxides' values were calculated beforehand in the DFT code, with the same PAW files. A threshold shift is the vacuum step of a blank, which is the same stack with a layer of HfO₂, less this stack's.", "check_against_measurements": "This method missed its check: for six elements, differences between mean shifts were 0.32 V off, where 0.25 was allowed and predicting no change gives 0.44. That supports a large change's direction, and not its size. The other quantities are unchecked. No measured shift was compared for Ge. No measured shift was compared for Lu.", "limits": "There is no silicon channel, gate metal or fixed charge, and the layer was put at the interface by hand. The potentials have no explicit long-range electrostatics. PET-MAD's energies favour large dipoles more than r²SCAN's do, so it probably exaggerates differences between layers. The slab's free faces can set its gap. The melt's height is fixed by an assumed volume for each oxide, which the added thickness mostly repeats.", "note": "This is one small glass. Its step scatters from glass to glass by 0.6 to 1.2 V, depending on the layer, so only the mean of many is a prediction. A state's shares are as the DFT code divides it among the atoms, and another division would give other shares.", "zero_of_the_shifts": "The blank only adds HfO₂ to HfO₂, which should shift nothing, yet its vacuum step lies 0.26 ± 0.05 V from that of the stack with no layer, for an unknown cause. So the zero of these shifts is unsure by about that much, and those from the blank were mostly more negative than the measured ones. This layer's mean shift is negative from the blank and positive from the stack with no layer, so the calculation doesn't show which way it moves a threshold.", "threshold_shift_of_all_cells_V": {"mean": -0.124, "standard_error": 0.075, "cells": 124, "mean_from_the_stack_with_no_layer": 0.142}, "r2SCAN": {"vacuum_step_hafnia_less_silica_eV": -1.845, "slab_gap_eV": 4.224, "highest_filled_state_shares": {"Si": 0.03, "O": 0.9, "Hf": 0.0, "Lu": 0.06, "Ge": 0.0}, "lowest_empty_state_shares": {"Si": 0.02, "O": 0.59, "Hf": 0.23, "Lu": 0.05, "Ge": 0.1}, "threshold_shift_V": -0.238, "largest_force_left_eV_per_angstrom": 0.064, "dopants": {"Ge": {"effective_coordination_number": 3.95, "oxygen_bond_angstrom": 1.752, "share_of_its_oxygens_on_Si": 0.4, "share_of_its_oxygens_on_Hf": 0.33}, "Lu": {"effective_coordination_number": 4.88, "oxygen_bond_angstrom": 2.189, "share_of_its_oxygens_on_Si": 0.39, "share_of_its_oxygens_on_Hf": 0.44}}, "Si_O_Si_bridges": 42, "oxygens_on_one_Si": 12, "O_O_bonds": 0}, "structure_from_the_learned_potentials": {"cell_angstrom": [10.5, 10.5, 29.0], "elements": "Si Si Si O O Si O Si O O O O O Si O Si O Si O O O Si O O Si O O O O O Si Si Si O Si Si O Si O O O O Si O Si O O O O O Si Si O O O Si Si O O O Si O O Si O O O O O O O O Hf O O O Hf O O O O O O O O O O O Hf Hf O O O O Hf O Hf Hf Hf Hf Hf O O O O Hf O Hf O Hf Hf O O O O Hf O O Hf O Hf Hf Hf O O Hf Hf O Hf Hf O O O O Hf O O O O O O O O O Lu O O Lu O O Lu O O O Ge O Ge O Ge O Ge O O O O Lu", "tags": "1000001001111010101000100000111111001100000110100011111111101111011010001222122122122221111112211121212112121222112111222112211122122121112212211111111111111111111111", "positions_angstrom": [[2.379, 9.403, 14.494], [4.351, 6.326, 8.727], [2.448, 8.462, 7.878], [2.838, 4.144, 6.038], [7.627, 9.33, 5.18], [5.653, 1.527, 7.628], [4.884, 0.972, 8.931], [7.677, 0.293, 5.875], [6.146, 0.677, 6.308], [7.964, 6.836, 18.306], [10.473, 4.33, 12.312], [3.897, 6.25, 10.315], [2.149, 9.752, 12.949], [7.079, 5.138, 5.98], [5.39, 7.724, 16.146], [1.261, 4.443, 6.288], [2.284, 4.27, 10.063], [0.442, 7.311, 6.229], [0.496, 0.146, 11.077], [1.574, 8.473, 6.495], [0.241, 3.421, 5.487], [9.214, 2.897, 5.803], [8.648, 4.339, 10.624], [8.537, 1.519, 5.144], [8.112, 7.9, 5.81], [5.745, 7.101, 8.569], [7.882, 7.853, 7.431], [10.353, 6.924, 7.68], [0.208, 2.866, 10.04], [8.542, 10.183, 11.758], [0.007, 7.617, 9.187], [9.532, 10.259, 10.464], [8.846, 5.952, 10.922], [10.308, 6.483, 10.331], [7.291, 6.694, 8.42], [4.309, 4.074, 6.717], [5.377, 8.838, 13.769], [4.789, 7.655, 14.626], [3.362, 9.729, 8.226], [4.557, 2.524, 7.029], [8.149, 4.062, 5.419], [8.451, 0.153, 7.292], [8.473, 1.536, 8.161], [9.57, 8.904, 9.593], [3.314, 0.621, 9.095], [7.405, 5.312, 7.572], [1.484, 8.273, 9.178], [3.285, 7.091, 7.792], [7.002, 2.208, 8.231], [9.685, 7.836, 5.376], [1.948, 0.346, 11.739], [9.748, 3.334, 11.249], [7.839, 6.68, 9.893], [0.461, 5.809, 14.388], [9.162, 2.168, 12.193], [8.773, 0.783, 12.951], [3.229, 5.002, 11.11], [8.995, 1.013, 9.584], [2.396, 5.258, 12.517], [4.376, 4.826, 8.151], [1.118, 4.695, 13.379], [3.094, 7.94, 14.802], [1.244, 3.364, 14.307], [1.441, 3.322, 9.101], [0.984, 4.418, 7.908], [2.295, 1.913, 8.741], [2.263, 1.879, 12.248], [9.368, 2.627, 7.401], [5.0, 1.228, 12.335], [7.318, 6.586, 5.246], [1.026, 5.926, 5.65], [5.529, 4.662, 5.791], [1.709, 9.95, 19.729], [3.979, 6.447, 22.034], [6.466, 1.201, 23.793], [3.979, 9.946, 22.035], [6.476, 2.976, 19.675], [6.508, 6.447, 21.836], [1.261, 6.443, 21.857], [5.398, 4.664, 20.3], [6.465, 4.698, 23.79], [3.666, 1.193, 23.853], [3.491, 9.99, 17.811], [8.906, 8.195, 23.856], [1.22, 4.694, 23.813], [6.466, 8.204, 23.786], [9.235, 2.94, 22.041], [10.346, 1.323, 16.317], [6.575, 9.988, 19.727], [4.336, 8.143, 18.26], [3.311, 0.11, 15.075], [5.302, 3.304, 18.136], [6.896, 4.083, 14.318], [6.508, 9.954, 21.832], [2.518, 6.444, 23.436], [4.106, 3.269, 14.048], [1.392, 6.594, 19.659], [9.364, 4.913, 18.276], [10.353, 1.192, 22.336], [9.542, 0.9, 18.396], [7.759, 9.945, 23.421], [0.317, 8.156, 20.235], [1.262, 9.945, 21.855], [5.116, 4.598, 16.107], [2.891, 6.825, 17.643], [2.517, 2.943, 23.436], [8.77, 9.677, 16.475], [10.35, 4.692, 22.339], [8.177, 7.113, 15.332], [7.758, 6.445, 23.423], [2.517, 9.944, 23.437], [9.235, 9.943, 22.039], [6.107, 9.279, 17.925], [5.45, 1.225, 16.115], [6.51, 2.943, 21.833], [1.442, 2.964, 19.79], [2.618, 4.574, 19.338], [5.603, 1.175, 20.14], [7.758, 2.941, 23.422], [3.666, 8.194, 23.852], [5.097, 4.697, 22.317], [3.868, 4.817, 17.727], [6.598, 6.218, 19.76], [1.263, 2.938, 21.854], [3.981, 2.946, 22.037], [7.476, 8.08, 16.798], [1.221, 2.957, 16.219], [5.212, 6.267, 18.348], [5.096, 8.198, 22.315], [5.098, 1.196, 22.316], [0.217, 3.188, 18.08], [1.222, 8.196, 23.813], [8.904, 4.691, 23.854], [2.857, 8.236, 19.723], [10.351, 8.194, 22.338], [7.85, 4.582, 19.589], [10.396, 1.397, 20.152], [0.562, 10.105, 18.196], [1.222, 1.196, 23.813], [8.908, 1.191, 23.855], [2.188, 4.718, 16.471], [9.236, 6.444, 22.044], [3.665, 4.696, 23.851], [5.58, 8.165, 20.133], [1.395, 6.733, 16.118], [2.833, 2.141, 16.965], [8.51, 6.308, 12.421], [8.642, 5.447, 14.277], [7.784, 2.145, 18.277], [8.644, 4.344, 16.526], [6.759, 3.071, 16.454], [8.42, 10.071, 19.318], [0.114, 4.836, 20.16], [10.053, 0.211, 13.818], [5.224, 4.594, 14.366], [4.882, 6.223, 13.852], [3.92, 2.521, 12.444], [0.251, 6.356, 17.921], [3.861, 0.765, 16.686], [1.001, 9.139, 15.398], [10.082, 10.281, 15.498], [2.495, 1.307, 19.812], [7.594, 0.953, 14.006], [4.387, 3.917, 11.484], [3.028, 0.087, 10.58], [5.624, 0.351, 14.05]]}, "structure_after_r2SCAN": {"cell_angstrom": [10.5, 10.5, 29.0], "elements": "Si Si Si O O Si O Si O O O O O Si O Si O Si O O O Si O O Si O O O O O Si Si Si O Si Si O Si O O O O Si O Si O O O O O Si Si O O O Si Si O O O Si O O Si O O O O O O O O Hf O O O Hf O O O O O O O O O O O Hf Hf O O O O Hf O Hf Hf Hf Hf Hf O O O O Hf O Hf O Hf Hf O O O O Hf O O Hf O Hf Hf Hf O O Hf Hf O Hf Hf O O O O Hf O O O O O O O O O Lu O O Lu O O Lu O O O Ge O Ge O Ge O Ge O O O O Lu", "tags": "1000001001111010101000100000111111001100000110100011111111101111011010001222122122122221111112211121212112121222112111222112211122122121112212211111111111111111111111", "positions_angstrom": [[2.792, 9.466, 14.46], [4.351, 6.326, 8.727], [2.448, 8.462, 7.878], [2.838, 4.144, 6.038], [7.627, 9.33, 5.18], [5.653, 1.527, 7.628], [4.907, 0.962, 8.926], [7.677, 0.293, 5.875], [6.146, 0.677, 6.308], [8.57, 6.968, 18.231], [10.659, 4.42, 12.398], [3.968, 6.266, 10.314], [2.42, 9.804, 12.946], [7.079, 5.138, 5.98], [5.818, 7.884, 16.08], [1.261, 4.443, 6.288], [2.34, 4.302, 10.038], [0.442, 7.311, 6.229], [0.63, 0.194, 11.104], [1.574, 8.473, 6.495], [0.241, 3.421, 5.487], [9.214, 2.897, 5.803], [8.747, 4.381, 10.754], [8.537, 1.519, 5.144], [8.112, 7.9, 5.81], [5.745, 7.101, 8.569], [7.882, 7.853, 7.431], [10.353, 6.924, 7.68], [0.284, 2.915, 10.092], [8.711, 10.278, 11.846], [0.021, 7.641, 9.18], [9.641, 10.319, 10.499], [8.905, 6.009, 10.932], [10.354, 6.494, 10.307], [7.291, 6.694, 8.42], [4.309, 4.074, 6.717], [5.767, 8.889, 13.651], [5.22, 7.728, 14.562], [3.362, 9.729, 8.226], [4.557, 2.524, 7.029], [8.149, 4.062, 5.419], [8.451, 0.153, 7.292], [8.473, 1.536, 8.161], [9.621, 8.941, 9.649], [3.339, 0.624, 9.076], [7.405, 5.312, 7.572], [1.498, 8.286, 9.176], [3.285, 7.091, 7.792], [7.002, 2.208, 8.231], [9.685, 7.836, 5.376], [2.103, 0.386, 11.749], [9.899, 3.421, 11.333], [7.864, 6.661, 9.886], [0.856, 5.883, 14.406], [9.39, 2.24, 12.282], [9.064, 0.847, 13.034], [3.375, 4.958, 11.044], [9.062, 1.032, 9.58], [2.662, 5.238, 12.492], [4.376, 4.826, 8.151], [1.407, 4.73, 13.382], [3.517, 8.003, 14.735], [1.584, 3.409, 14.294], [1.483, 3.341, 9.1], [0.984, 4.418, 7.908], [2.315, 1.919, 8.745], [2.51, 1.903, 12.254], [9.368, 2.627, 7.401], [5.288, 1.229, 12.262], [7.318, 6.586, 5.246], [1.026, 5.926, 5.65], [5.529, 4.662, 5.791], [2.385, 10.107, 19.664], [4.719, 6.642, 22.003], [7.206, 1.396, 23.762], [4.719, 10.142, 22.004], [7.107, 3.154, 19.626], [7.249, 6.642, 21.805], [2.002, 6.638, 21.826], [6.063, 4.86, 20.266], [7.206, 4.893, 23.759], [4.407, 1.388, 23.823], [4.001, 10.102, 17.824], [9.646, 8.39, 23.825], [1.961, 4.889, 23.782], [7.206, 8.398, 23.755], [9.976, 3.135, 22.01], [10.826, 1.433, 16.296], [7.192, 10.171, 19.674], [4.931, 8.271, 18.222], [3.766, 0.149, 15.038], [5.921, 3.481, 18.105], [7.338, 4.118, 14.253], [7.248, 10.149, 21.801], [3.258, 6.639, 23.406], [4.515, 3.334, 13.919], [2.016, 6.751, 19.607], [9.94, 5.065, 18.214], [11.094, 1.387, 22.305], [10.163, 1.087, 18.415], [8.499, 10.14, 23.39], [0.99, 8.336, 20.193], [2.003, 10.14, 21.824], [5.584, 4.602, 16.025], [3.468, 6.951, 17.607], [3.258, 3.138, 23.405], [9.287, 9.716, 16.47], [11.091, 4.887, 22.308], [8.522, 7.194, 15.251], [8.499, 6.64, 23.392], [3.258, 10.139, 23.406], [9.976, 10.138, 22.008], [6.668, 9.436, 17.882], [5.888, 1.309, 16.075], [7.251, 3.138, 21.802], [2.084, 3.116, 19.755], [3.262, 4.703, 19.28], [6.25, 1.363, 20.132], [8.499, 3.136, 23.391], [4.406, 8.389, 23.822], [5.837, 4.892, 22.286], [4.47, 4.99, 17.673], [7.244, 6.398, 19.718], [2.003, 3.133, 21.823], [4.722, 3.14, 22.006], [7.966, 8.189, 16.737], [1.704, 3.096, 16.213], [5.853, 6.426, 18.282], [5.836, 8.393, 22.284], [5.839, 1.392, 22.285], [0.763, 3.322, 18.077], [1.962, 8.391, 23.782], [9.645, 4.886, 23.823], [3.511, 8.36, 19.708], [11.092, 8.39, 22.308], [8.498, 4.744, 19.57], [11.048, 1.592, 20.145], [1.171, 10.3, 18.185], [1.963, 1.391, 23.782], [9.649, 1.386, 23.824], [2.741, 4.818, 16.423], [9.976, 6.639, 22.013], [4.405, 4.891, 23.82], [6.251, 8.33, 20.103], [1.946, 6.801, 16.072], [3.276, 2.201, 16.919], [8.66, 6.43, 12.428], [9.056, 5.523, 14.235], [8.363, 2.267, 18.231], [9.191, 4.458, 16.483], [7.277, 3.101, 16.376], [9.039, 10.259, 19.332], [0.788, 5.022, 20.136], [10.395, 0.271, 13.812], [5.657, 4.618, 14.287], [5.287, 6.265, 13.847], [4.196, 2.515, 12.36], [0.837, 6.499, 17.887], [4.312, 0.845, 16.645], [1.454, 9.241, 15.405], [10.548, 10.386, 15.493], [3.146, 1.477, 19.775], [7.951, 1.045, 14.161], [4.54, 3.851, 11.283], [3.133, 0.088, 10.566], [5.978, 0.4, 13.986]]}, "run_times": ["melt and quench of 2 cells with the learned potential PET-MAD, 64 runs (166 atoms): 2,081 to 5,269 s each on 4 vCPUs (AMD EPYC, Intel Xeon).", "r²SCAN relaxation, 128 runs (166 atoms): 111 to 739 s each on 16 vCPUs (AMD EPYC, Intel Xeon).", "HSE06 single point, 4 runs (166 atoms): 415 to 2,049 s each on 16 vCPUs (AMD EPYC, Intel Xeon)."]}